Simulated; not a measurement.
{"formula": "Na3CeSb2Te6", "space_group": "C2/m", "property": "effective masses", "method": {"name": "r²SCAN+rVV10 without spin–orbit coupling or phonons, as the bare bands' conductivity masses, averaged over each edge's carriers at 300 K", "program": "The DFT code and BoltzTraP2 26.3.1"}, "notes": ["A carrier's mass is the harmonic mean over directions.", "The distance to the next band is the least at one k-point, among the states within 0.1 eV of the edge.", "Spin–orbit coupling on its heavy atoms can change the masses markedly.", "The moments are held in their order, which a real crystal may have lost at 300 K. Another order, even of nearly the same energy, can halve or double a heavy mass.", "Values are capped at 50 mₑ. A heavier mass is only rough, and the interpolation's noise can make it far too light.", "The remaining notes are on the crystal's structure and ground state.", "r²SCAN leaves the 4f electron of trivalent Ce at the Fermi level, which can make an insulator a metal. A partly filled 4f shell has several states in r²SCAN, and a calculation can end in one that is up to 0.1 eV per atom above the lowest.", "With spin–orbit coupling a gap in r²SCAN+rVV10 is usually too narrow, so it needn't be nearer the real one than the gap without.", "r²SCAN+rVV10 can choose the wrong magnetic order, or give one to a crystal that really has none."], "caution": "Some of these results are doubtful; see the notes after them.", "structure": {"cell": {"a": 7.722, "b": 13.386, "c": 7.858, "beta": 109.14}, "sites": [["Na", "2a", 0, 0, 0], ["Na", "4g", 0, 0.3338, 0], ["Ce", "2d", 0, 0.5, 0.5], ["Sb", "4h", 0, 0.1674, 0.5], ["Te", "4i", 0.2353, 0, 0.7379], ["Te", "8j", 0.2509, 0.3274, 0.7364]], "relaxed_in": "r²SCAN+rVV10", "starting_structure": "a calculated one from the Alexandria database"}, "values": {"electron_mass_mₑ": 7.8, "electron_masses_by_direction_mₑ": {"at 2° from a": 4.8, "along b": 9.6, "at 2° from the normal to the ab plane": 14}, "electron_density_of_states_mass_mₑ": 8.6, "effective_density_of_conduction_states_at_300_K_per_cm3": 6.3e+20, "distance_to_the_next_conduction_band_of_its_spin_eV": 0.0, "hole_mass_mₑ": "over 50", "hole_masses_by_direction_mₑ": {"at 5° from the normal to the ab plane": "over 50", "along b": "over 50", "at 5° from a": "over 50"}, "hole_density_of_states_mass_mₑ": 21, "effective_density_of_valence_states_at_300_K_per_cm3": 2.4e+21, "distance_to_the_next_valence_band_of_its_spin_eV": 0.5}, "ground_state": {"method": "r²SCAN+rVV10", "program": "dft", "energy_above_hull_meV_per_atom": 8, "magnetic_order": "antiferromagnetic", "kind_of_order_is_decided_in_this_method": false}, "notes_on_the_results": {"notes": ["Holes: 6800 mₑ at 5° from the normal to the ab plane, 9500 along b and 19000 at 5° from a, with a harmonic mean of 9800. Their density-of-states mass, with all bands and valleys, is 21.0 mₑ. At the edge's own wavevector, the next band of its spin lies 0.56 eV lower. Among the states within 0.1 eV of the edge, that vertical distance falls to about 0.50 eV.", "HSE06 puts a band edge in another valley, so the masses may differ from these.", "The gap of these bands, 1.02 eV, is well under HSE06's, 1.88, so their edges may be other states than the real ones, or have other shapes.", "The conduction band may be cerium's 4f, which r²SCAN misplaces.", "The magnetic cell is twice as large as the crystal's primitive cell. That folds the bands, so the next band can be the same one, brought from another wavevector.", "The remaining notes are on the crystal's structure and ground state.", "The magnetic order is undecided, since the states that were compared may fill their orbitals differently.", "The ground state's band edges weren't searched for again with spin–orbit coupling, so its gap with that may be too wide.", "Beside the open 4f shell of trivalent Ce, the gap in r²SCAN+rVV10 usually opens at the 4f levels, and one of this size was typically a third of HSE06's in our tests."], "on_the_method": {"known_error": "We have no test on magnets or on bands as narrow as its electrons' and holes', whose masses depend strongly on the functional, and whose real carriers often hop as small polarons."}}, "run_times": {"this_property": ["r²SCAN+rVV10 single point with band energies, 8 runs (24 atoms, 48 k-points, spin-polarised): from 5.1 min (bands at 79 k-points) to 20 min (bands at 320 k-points) on 16 vCPUs, summing to 81 min.", "BoltzTraP2, band interpolation and Boltzmann transport (24 atoms, 18 bands, 587 irreducible k-points): 25 s on 4 vCPUs (AMD EPYC).", "Together these used 22 vCPU-hours."]}}